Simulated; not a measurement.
{"fragment": "Rh(C2H4)2Cp", "formula": "RhC9H13", "covered_by": "O*, 16 in the cell, or 10.2 a nm²", "abbreviations": {"Cp": "cyclopentadienyl, C5H5"}, "face": "Rh(111)", "about": "Part of a network of reactions for the thermal atomic layer deposition of Rh on itself. The slab was cut from the crystal at rev-vdW-DF2's lattice (a = 3.811 Å), and is 6.6 Å thick, with its lowest 50% of atoms held. In rev-vdW-DF2's tests of this slab with Cl, CO and an adatom, a finer k-mesh than the energies' moved an energy of adsorption by up to 0.01 eV (0.6%), a wider cell (where the site was the same) by 0.04 eV (2.1%), and more held layers by 0.06 eV (3.0%), where the percentages are of those energies' mean size. The clean slab has no moment in rev-vdW-DF2, but r²SCAN+rVV10 has a magnetic state that is 3 meV an atom lower, which isn't used.", "method": "Plane-wave PAW DFT in our DFT code. rev-vdW-DF2 made the structures and vibrations, from starts that learned potentials proposed, and r²SCAN+rVV10, optB88-vdW and RPBE are single points on those structures. optB88-vdW is close kin to rev-vdW-DF2, so their agreement shows little. RPBE has no dispersion, so it binds large fragments too weakly, to the slab and to each other. A star marks what is adsorbed. Energies are electronic, with no zero-point energy unless they say so. PET-MAD ran with D3 dispersion. The slab is Rh100, with its lowest 50 atoms held, in a cell of 1.57 nm² by 27.5 Å, with a dipole correction. Its k-mesh is 2×2 shifted for structures and 3×3 for energies, which are extrapolated from a Gaussian smearing of 0.2 eV. Each energy had a search for lower electronic states. rev-vdW-DF2's also tested for a magnet, and the other methods have spin only where it found one. In a bond or a structure the slab's atoms are marked (s) and the layer's (l), and z is from the slab's highest atom under the layer alone. Atoms count as bonded within 1.22 times the sum of their covalent radii plus 0.1 Å, and hollows of different stacking aren't told apart. Wavenumbers are with the slab held still, so by the reduced mass the stretch of a bond to one of its atoms is too low, by up to about half where that atom is much the lighter. The layer is held still too, so the stretch of a heavy atom's bond to one of its light atoms can be several times too low. The layer's copies are spectators, and whatever the equation names is added to them. Every structure has that same count, which stay whole on the slab but are arranged anew, and its energy is taken against the layer alone, as its own search arranged it, which needn't be the lowest way. What is added can squeeze the spectators into the rest of a small cell, which can cost more than on a wide face at this coverage. Only a metal atom that is added, bare or in a complex, may bond to spectators, and not if one of its ligands is their like. Any other bond to one counts as another species, and so as another step. Whether such a layer would form, or last at a process's temperature, isn't tested here.", "the_layer_alone_in_rev-vdW-DF2": {"copies_by_their_bonds": {"O to 3 Rh": 16}}, "known_errors": ["Against 9 binding energies of H, O and small molecules on Ru, Rh and Ir, derived from measurements, the mean absolute error was 0.33 eV (29% of the mean size) in rev-vdW-DF2, 0.49 (43%) in r²SCAN+rVV10, 0.33 (29%) in optB88-vdW and 0.29 (25%) in RPBE. In rev-vdW-DF2, all of them were too strong. RPBE's error is mostly that of NH₃ and two alkanes, which it binds too weakly or not at all. In rev-vdW-DF2, 7 differences between them of over 0.2 eV (0.61 on average) were 25% off, and 100% had the right sign. So rev-vdW-DF2 missed our pass mark (0.2 eV and 25%, with differences under 50% off and 85% right in sign). Trends between faces are barely tested. No measured case had a halogen, a precursor or a large ligand, or was on Mo or a compound.", "In all 26 whole reactions that were checked against tabulated enthalpies (of metal halides, carbonyls and RuO₄), all four methods put the way from the gaseous precursor to the film too far uphill, by a mean 1.6 to 1.9 eV a molecule (47% to 57% of the mean size). Their spread doesn't show this error, and how it's shared among the steps is unknown.", "That check is of clean faces. Among spectators only two values were checked, water's binding among O on Ru and CO's barrier to burning among O on Rh (with 0.44 of a layer, against the measured 0.5), and the mean absolute error was 0.18 eV (20% of the mean size) in rev-vdW-DF2, 0.33 (37%) in r²SCAN+rVV10, 0.18 (21%) in optB88-vdW and 0.27 (30%) in RPBE. These are too few for a pass.", "A lower arrangement may exist. A fragment that is no step's reactant has seldom had such a start.", "Of 161 random states and tops on covered faces, a search twice as long from another seed found one lower by over 0.1 eV for 29 (18%), by 1.12 eV at most, and only a higher one for 25. It found one for 1 of the 2 that had none.", "In 14 random cases with no spin in the narrower cells, VASP's r²SCAN+rVV10 gave the saddles' heights over their two ends within 0.008 eV of this program's on average (1.0% of their mean size), and 0.04 eV at worst."], "search": "The learned potential PET-MAD relaxed 56 starts, and then 48 changes to the lowest. The starts brought the free molecule down onto the layer or into a hole in it, or took its poses from the clean face, so a lower form may lie behind a barrier. Another learned potential relaxed the lowest again. DFT relaxed 4 of the proposed structures.", "reaction": "Rh(C2H4)2Cp(g) → Rh(C2H4)2(Cp)*", "its_energy_eV": {"covered": {"rev-vdW-DF2": -1.16, "r²SCAN+rVV10": -1.4, "optB88-vdW": -1.45, "RPBE": 0.45, "range": "1.90 eV, 170% of their mean size (0.29 eV without RPBE)", "signs": "differ, but only by RPBE's"}, "clean": {"rev-vdW-DF2": -1.41, "r²SCAN+rVV10": -1.77, "optB88-vdW": -1.38, "RPBE": 0.27}}, "rise_from_the_clean_face_eV": {"rev-vdW-DF2": 0.25, "optB88-vdW": -0.07, "RPBE": 0.19, "signs": "differ"}, "in_rev-vdW-DF2": {"bonded": "no bond to the slab", "bonded_on_the_clean_face": "C to 1 Rh (×5)", "bonds_to_the_slab_Å": "none, and the nearest contact is 2.56 Å", "own_bonds_Å": {"Rh1–C2": 2.2, "Rh1–C5": 2.19, "C2–C5": 1.39, "Rh1–C8": 2.21, "Rh1–C11": 2.21, "C8–C11": 1.39, "Rh1–C14": 2.3, "Rh1–C16": 2.24, "C14–C16": 1.43, "Rh1–C18": 2.25, "C16–C18": 1.44, "Rh1–C20": 2.25, "C18–C20": 1.42, "Rh1–C22": 2.24, "C14–C22": 1.42, "C20–C22": 1.44}, "bader_charge_e": 0.88, "bader_charges_e": {"Rh1": 0.63, "C2": -0.08, "C5": -0.08, "C8": -0.07, "C11": -0.07, "C14": -0.04, "C16": -0.08, "C18": -0.07, "C20": -0.06, "C22": -0.09}, "work_function_eV": {"the_layer_alone": 6.56, "with_it": 4.49}, "wavenumbers_cm-1": "40 41 47 51 89 97 115 129 162 178 192 216 286 302 315 337 346 427 445 542 550 653 666 789 807 812 813 816 820 849 902 910 928 930 953 958 966 980 984 1001 1039 1042 1109 1192 1194 1239 1245 1255 1330 1340 1398 1414 1421 1427 1504 1511 3033 3039 3040 3049 3108 3115 3138 3139 3139 3149 3149 3151 3159", "to_the_nearest_spectators_Å": ["H4–O(l) 2.19", "H15–O(l) 2.44", "H15–O(l) 2.45"], "structure_Å": "Rh1 0.00 0.00 3.77; C2 1.50 1.56 3.38; H3 2.45 1.06 3.18; H4 1.13 2.20 2.58; C5 1.01 1.72 4.67; H6 0.28 2.51 4.87; H7 1.58 1.38 5.54; C8 -1.87 0.90 4.53; H9 -1.64 1.52 5.40; H10 -2.58 0.09 4.70; C11 -1.66 1.36 3.23; H12 -2.20 0.90 2.41; H13 -1.24 2.35 3.03; C14 0.48 -2.16 3.17; H15 0.63 -2.49 2.14; C16 1.49 -1.65 4.03; H17 2.54 -1.54 3.77; C18 0.89 -1.39 5.31; H19 1.40 -1.03 6.20; C20 -0.50 -1.67 5.20; H21 -1.23 -1.57 6.00; C22 -0.77 -2.10 3.85; H23 -1.73 -2.41 3.44; O(l) -0.01 3.29 1.05; O(l) 2.49 -1.34 1.06; O(l) -1.27 -3.60 1.06"}, "notes": ["Rh(C2H4)2(Cp)* is bound differently on the clean face (C to 1 Rh (×5)), so the two faces' values are of unlike states."], "doubts": ["Some of these results are doubtful; see the notes after them."], "notes_on_the_results": {"doubts": ["Rh(C2H4)2(Cp)* has no bond to the surface, but a Bader charge of +0.88 e in rev-vdW-DF2. The energy of such a transfer of charge depends on the cell's area, and these functionals tend to overstate it."]}, "run_times": ["a search for a fragment's layers with the learned potential PET-MAD (133 atoms): 1,316 s on 16 vCPUs (AMD EPYC).", "anneals by molecular dynamics, and relaxations with a learned potential, and not DFT (116 atoms): 147 s on one shared H100.", "relaxations with a learned potential, and not DFT, 2 runs (116 to 139 atoms): 1 to 3 s each on one shared H100.", "rev-vdW-DF2 relaxation of a slab in our DFT code, 8 runs (116 to 139 atoms): 80 to 2,049 s each on 16 vCPUs (AMD EPYC, Intel Xeon).", "rev-vdW-DF2 single point on a slab in our DFT code, with a search for lower electronic states, 4 runs (116 to 139 atoms): 58 to 2,405 s each on 16 vCPUs (AMD EPYC, Intel Xeon).", "a search for a fragment's poses with the learned potential PET-MAD (123 atoms): 1,338 s on 16 vCPUs (AMD EPYC).", "a search for a fragment's poses among spectators with the learned potential PET-MAD (139 atoms): 681 s on 16 vCPUs (AMD EPYC).", "r²SCAN+rVV10 single point on a slab in our DFT code, with a search for lower electronic states, 2 runs (116 to 139 atoms): 560 to 1,300 s each on 16 vCPUs (AMD EPYC, Intel Xeon).", "optB88-vdW single point on a slab in our DFT code, with a search for lower electronic states, 2 runs (116 to 139 atoms): 152 to 154 s each on 16 vCPUs (AMD EPYC).", "RPBE single point on a slab in our DFT code, with a search for lower electronic states, 2 runs (116 to 139 atoms): 140 to 142 s each on 16 vCPUs (AMD EPYC).", "rev-vdW-DF2 force constants of an adsorbate by finite differences in our DFT code, 4 runs (139 atoms): 1,752 to 4,028 s each on 16 vCPUs (AMD EPYC, Intel Xeon)."]}